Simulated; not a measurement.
{"formula": "Ca2CrN3", "space_group": "P-1", "property": "relaxed structure and formation energy", "method": {"name": "r²SCAN", "program": "dft", "known_error": "On compounds other than oxides and halides in our tests, it missed measured formation enthalpies by 0.06 eV per atom and volumes by 1.6% on average. Its competing phases and elements may have used any of our builds. Put on one zero, their energies agreed within 0.13 meV per atom in nine of ten, but about one magnetic run in fifty ended in another state."}, "notes": ["A learned potential took the relaxation's first steps, and DFT finished it. No distortion of lower symmetry was looked for, except any that an order of spins or orbitals brings, so the crystal may be unstable against one.", "The hull is built from a list of measured and predicted phases of these elements, in the same method. Most of those were relaxed by a learned potential and then loosely by DFT, which in a few left the potential's cell as it was.", "In our tests the cohesive energies of 22 transition metals missed by 0.4 eV per atom on average, and a compound carries its elements' errors in proportion.", "A label such as Ca1 counts that element's sites, in the structure's order.", "The formation energy is relative to fcc Ca, antiferromagnetic bcc Cr and N₂ molecules."], "caution": "Some of these results are doubtful; see the notes after them.", "values": {"formation_energy_eV_per_atom": -1.155, "energy_above_hull_meV_per_atom": 0, "cohesive_energy_eV_per_atom": 4.82, "band_gap_eV": 1.02, "gap_is_direct": false, "least_direct_gap_eV": 1.11, "density_g_per_cm3": 3.55, "volume_Å3_per_atom": 13.57, "magnetic_order": "none", "dimensions_of_bonding": 3, "is_polar": false, "nearest_neighbours_Å": {"Cr–N": 1.69, "Ca–N": 2.42}, "neighbours": {"Ca1": "7 N (6 at 2.42 to 2.59 and 1 at 3.07 Å) and 3 Cr (1 at 3.01, 1 at 3.07 and 1 at 3.11 Å) [1 more N at 3.60 Å]", "Ca2": "7 N (6 at 2.42 to 2.75 and 1 at 3.16 Å) and 2 Cr at 3.12 Å [2 more N at 3.62 to 3.66 Å]", "Cr": "4 N at 1.69 to 1.88 Å and 1 Cr at 2.41 Å [CrN₄ tetrahedron, uneven bonds, angles 99 to 117°]", "N1": "1 Cr at 1.71 Å and 5 Ca (4 at 2.42 to 2.71 and 1 at 3.16 Å)", "N2": "2 Cr at 1.85 and 1.88 Å (81° apart) and 4 Ca (1 at 2.51, 2 at 2.52 and 1 at 2.75 Å)", "N3": "1 Cr at 1.69 Å and 5 Ca (4 at 2.42 to 2.59 and 1 at 3.07 Å)"}, "shortest_distances_of_other_pairs_Å": {"Ca–Ca": 3.21}, "lowest_mixture_of_other_formulas": [{"formula": "Ca3CrN4", "space_group": "Pbca", "share_of_atoms": 0.889, "formation_energy_eV_per_atom": -1.176, "structure_is_by_analogy": true}, {"formula": "CrN", "space_group": "Fm-3m", "share_of_atoms": 0.111, "formation_energy_eV_per_atom": -0.862, "structure_is_from": "the Materials Project"}], "energy_above_that_mixture_meV_per_atom": -14}, "measured": ["Measured at 173 K: a = 5.557 Å, b = 5.720 Å, c = 6.328 Å, α = 72.62°, β = 68.01° and γ = 63.97° (Bailey and DiSalvo, Dalton Transactions, 2003; COD 7012864). The relaxed volume is 1.6% smaller. In the measured cell, the relaxed fractional coordinates put every atom within 0.03 Å of its measured place.", "Measured: volume 13.78 Å³/atom (173 K, diffraction)."], "structure": {"cell": {"a": 5.528, "b": 5.698, "c": 6.299, "alpha": 72.66, "beta": 67.87, "gamma": 63.8}, "sites": [["Ca", "2i", 0.0882, 0.186, 0.1749], ["Ca", "2i", 0.3435, 0.5523, 0.3011], ["Cr", "2i", 0.3546, 0.0592, 0.6885], ["N", "2i", 0.1083, 0.3659, 0.7455], ["N", "2i", 0.3094, 0.9001, 0.4921], ["N", "2i", 0.406, 0.8289, 0.9248]], "relaxed_in": "r²SCAN", "before_relaxation": {"source": "a measured one from the Crystallography Open Database", "space_group": "P-1", "cell": {"a": 5.557, "b": 5.72, "c": 6.328, "alpha": 72.62, "beta": 68.01, "gamma": 63.97}, "sites": [["Ca", "2i", 0.088, 0.1844, 0.176], ["Ca", "2i", 0.3452, 0.5493, 0.3038], ["Cr", "2i", 0.353, 0.0599, 0.6902], ["N", "2i", 0.1059, 0.3681, 0.7467], ["N", "2i", 0.3099, 0.896, 0.4926], ["N", "2i", 0.4051, 0.8282, 0.9275]]}}, "notes_on_the_results": {"notes": ["Through its 7 N, Ca1 shares a face with 1 Ca, edges with 9 Ca and 3 Cr, and corners with 5 Ca and 3 Cr. Through its 7 N, Ca2 shares faces with 2 Ca, edges with 7 Ca and 3 Cr, and corners with 5 Ca and 3 Cr. Through its 4 N, Cr shares edges with 6 Ca and 1 Cr, and corners with 6 Ca.", "Another structure of this formula, one built by analogy with a form of Ca₂VN₃, in space group C2/c, lies 39 meV per atom above the crystal.", "Not all of this formula's structures in our list were calculated, and another may lie nearer to the crystal in energy than the one that is 39 meV per atom higher.", "The relaxed crystal is itself among the listed phases, and the Materials Project or the COD lists a sample in its space group.", "No lower state came from starting with parallel or opposed spins.", "The band gap is indirect, from a point near k = (0.13, 0.43, −0.09) to a point near k = (0.09, −0.2, 0.2). At their nearest, the two edges' k-points lie 0.29 Å⁻¹ apart. The least direct gap lies at a point near k = (0.02, −0.28, 0.18). Here k is in the reciprocal axes of the conventional cell.", "At its size, the gap in r²SCAN is typically 20 to 40% too narrow, by our tests, and can be under half the real one."]}, "run_times": {"relaxation_and_ground_state": ["r²SCAN single point, 3 runs (12 atoms): from 6 s (48 k-points, light settings) to 17 s (4×4×4 k-mesh, spin-polarised) on 4 vCPUs (AMD EPYC), summing to 36 s.", "r²SCAN single point (12 atoms, 280 k-points): 9 s on 16 vCPUs (AMD EPYC).", "r²SCAN relaxation (12 atoms, 4×4×4 k-mesh, 7 steps): 8 s on 16 vCPUs (AMD EPYC).", "r²SCAN single point with band energies (12 atoms, 60 k-points, bands at 204 k-points): 8 s on 16 vCPUs (AMD EPYC).", "r²SCAN single point with band energies, 2 runs (12 atoms, 60 k-points): 9 s (bands at 45 k-points) and 9 s (bands at 15 k-points) on 4 vCPUs (AMD EPYC).", "Together these used 10 vCPU-minutes."]}}